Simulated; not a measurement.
{"formula": "Ca4Ag2AuIn", "space_group": "R-3m", "property": "orbital make-up of the electronic states", "method": {"name": "r²SCAN, with Löwdin's projections of the states", "program": "our DFT code", "known_error": "In our tests on 61 crystals, our DFT code and VASP agreed within 0.05 eV on a centre and 1 point on a share nine times in ten, but another choice of orbitals often changes a share by 10 to 60% of itself, and typically moves a centre by 0.1 eV, or by 0.3 for an early metal's d and 0.7 for a metal's p."}, "notes": ["Our DFT code projects the states on free atoms' orbitals, made orthogonal by Löwdin's method, and our own script averages over energy, so counts and shares are approximate.", "A shell's centre is the mean energy of the middle 80% of its filled states, over all its element's atoms, and its marks are the means around their 10% and 90% points. Its count includes its share of the bonds, so a formally empty shell has one too.", "Energies are from the Fermi level, and states are counted down to −12 eV, or −17 for In 5s and In 5p. A shell may have gaps between its marks, so its centre is a mean and needn't be a level. Weight in a distant band can pull a mark far out, and the centre too.", "Densities of states are of both spins, and are converged to about 5%, except beside narrow peaks and in dips. Those at the Fermi level are averaged over about 0.1 eV, so beside a steep edge they take in its tail.", "The rest of the states lies in shells that aren't named, such as most elements' outer s, or in no orbital, as between the atoms. Most metals' empty p shells aren't projected on, so their neighbours' counts and shares take in part of that weight.", "The empty d shell of Ca is projected on for the shares, and not for the counts.", "The d shell of Ca is wide enough to take in part of the neighbours' states, so its weight at the Fermi level can be too high.", "These states are calculated without spin–orbit coupling, which would split Au 5d and In 5p."], "values": {"filled_shells": {"Ag 4d": {"electrons_per_atom": 9.9, "centre_eV": -4.82, "lower_mark_eV": -5.1, "upper_mark_eV": -4.4}, "Au 5d": {"electrons_per_atom": 9.9, "centre_eV": -4.67, "lower_mark_eV": -5.0, "upper_mark_eV": -4.3}, "In 5s": {"electrons_per_atom": 1.6, "centre_eV": -5.15, "lower_mark_eV": -6.3, "upper_mark_eV": -2.3}, "In 5p": {"electrons_per_atom": 3.5, "centre_eV": -1.13, "lower_mark_eV": -3.5, "upper_mark_eV": -0.2}}, "states_at_the_fermi_level_per_eV_per_atom": 0.42, "mean_states_per_eV_per_atom_in_ranges_from_the_fermi_level": {"−1.5 to 0 eV": 0.46, "−0.3 to 0 eV": 0.62, "0 to 0.3 eV": 0.37, "0 to 1.5 eV": 0.47}, "shares_at_the_fermi_level_percent": {"Ca 3d": 44, "In 5p": 24, "Ag 4d": 2, "Au 5d": 1, "In 5s": 1, "the rest": 29}, "states_at_the_fermi_level_per_eV_per_atom_of_its_element": {"Ca 3d": 0.37, "Ag 4d": 0.029, "Au 5d": 0.038, "In 5s": 0.021, "In 5p": 0.81}}, "structure": {"cell": {"a": 5.238, "c": 25.595}, "sites": [["Ca", "6c", 0, 0, 0.1199], ["Ca", "6c", 0, 0, 0.3712], ["Ag", "6c", 0, 0, 0.2441], ["Au", "3a", 0, 0, 0], ["In", "3b", 0, 0, 0.5]], "relaxed_in": "r²SCAN", "starting_structure": "a calculated one from the Alexandria database"}, "ground_state": {"method": "r²SCAN", "program": "our DFT code", "energy_above_hull_meV_per_atom": 20, "magnetic_order": "none"}, "notes_on_the_results": {"notes": ["Within 1.5 eV of the Fermi level the density of states, per eV and atom and averaged over about 0.1 eV, is highest (0.95) at −0.35 eV. It stays above half of that from −0.62 to −0.03 eV. Within 1.5 eV of the Fermi level it is lowest (0.21) at −1.45 eV."]}, "run_times": {"this_property": ["Our DFT code, r²SCAN single point with density of states, 2 runs (8 atoms, 8×8×8 k-mesh, 15×15×15 k-mesh for the density of states): 25 to 27 s each on 16 vCPUs (AMD EPYC).", "Of these, the runs added for the analysis of the shells (methods run: r²SCAN) used 6.7 vCPU-minutes.", "Of these, the runs added for the analysis of the Fermi level (methods run: r²SCAN) used 7.2 vCPU-minutes.", "A calculation may also rest on runs that weren't added for it."]}}